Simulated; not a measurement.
{"formula": "TaNb4C5", "space_group": "Immm", "property": "Bader charges", "method": {"name": "r²SCAN, with Bader's analysis of the density", "program": "our DFT code", "known_error": "In our tests on over 100 crystals, our DFT code's and VASP's mean charges of an element differed by 0.01 e in the median, and by about 0.3 e at most, in perchlorates, where our DFT code's match a calculation with all the electrons."}, "notes": ["A Bader charge is not an oxidation state: in a salt it's usually smaller, and in an alloy it also counts how the atoms share the space.", "Our own script averages the atoms' charges, and gives any maximum of the density on a bond between two like atoms of a non-metal or metalloid to those atoms.", "Electrons between the atoms, as in an electride, count as an atom's unless the density has a maximum there.", "The values leave out spin–orbit coupling."], "values": {"mean_charges_e": {"Ta": 2.02, "Nb": 1.84, "C": -1.88}, "mean_basin_volumes_Å3": {"Ta": 10.8, "Nb": 10.8, "C": 11.6}}, "structure": {"cell": {"a": 3.164, "b": 4.479, "c": 15.839}, "sites": [["Ta", "2a", 0, 0, 0], ["Nb", "4i", 0, 0, 0.1999], ["Nb", "4i", 0, 0, 0.3994], ["C", "2d", 0.5, 0, 0.5], ["C", "4j", 0.5, 0, 0.0987], ["C", "4j", 0.5, 0, 0.2998]], "relaxed_in": "r²SCAN", "starting_structure": "a calculated one from the Alexandria database"}, "ground_state": {"method": "r²SCAN", "program": "our DFT code", "energy_above_hull_meV_per_atom": 10, "magnetic_order": "none"}, "run_times": {"this_property": ["Our DFT code, r²SCAN single point with Bader charges (10 atoms, 972 k-points): 42 s on 4 vCPUs (AMD EPYC)."]}}